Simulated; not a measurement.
{"formula": "HoMoO4Br", "space_group": "P-1", "property": "electric field gradients and quadrupole couplings", "method": {"name": "r²SCAN", "program": "our DFT code", "known_error": "In our tests on 74 crystals, 83 quadrupole couplings of various elements lay typically 10% from the measured ones, and within 25% four times in five, though small ones can be far off."}, "notes": ["The gradients are for atoms at rest. Vzz is the tensor's principal value of largest size. A coupling is the size of eQVzz/h, for the isotope's tabulated quadrupole moment Q (Stone, IAEA, INDC(NDS)-0833, 2021). A site's number counts its element's sites in the structure's order.", "Any hyperfine field from the 4f moments of Ho is left out.", "The remaining notes are on the crystal's structure and ground state.", "Ho is calculated as trivalent, with its 4f electrons held in the core, so their moment and levels are left out. Its PAW file is pslibrary's, regenerated with an added f projector that was set by agreement with VASP.", "The gap in r²SCAN is usually too narrow, but the 4f levels that are left out, above all Pr's and Tb's, can really lie inside a wide gap, and make the real one narrower still."], "caution": "Some of these results are doubtful; see the notes after them.", "structure": {"cell": {"a": 6.91, "b": 7.196, "c": 10.786, "alpha": 102.96, "beta": 107.88, "gamma": 94.94}, "sites": [["Ho", "2i", 0.1207, 0.337, 0.2339], ["Ho", "2i", 0.1641, 0.1033, 0.7317], ["Mo", "2i", 0.2258, 0.8166, 0.1335], ["Mo", "2i", 0.2714, 0.5864, 0.6264], ["O", "2i", 0.0913, 0.0103, 0.183], ["O", "2i", 0.1439, 0.6321, 0.1988], ["O", "2i", 0.1562, 0.7801, 0.7024], ["O", "2i", 0.1566, 0.7356, 0.9581], ["O", "2i", 0.1669, 0.5045, 0.449], ["O", "2i", 0.2276, 0.3966, 0.6972], ["O", "2i", 0.4632, 0.3458, 0.3318], ["O", "2i", 0.5068, 0.112, 0.7956], ["Br", "2i", 0.2371, -0.0046, 0.4784], ["Br", "2i", 0.3141, 0.2817, 0.0178]], "relaxed_in": "r²SCAN", "starting_structure": "a calculated one from the Materials Project"}, "values": {"sites": {"Ho1": {"Vzz_1e21_V_per_m2": null}, "Ho2": {"Vzz_1e21_V_per_m2": null}, "Mo1": {"Vzz_1e21_V_per_m2": 5.11, "asymmetry": 0.22, "isotope": "95Mo", "quadrupole_coupling_size_MHz": 2.72, "highest_NQR_line_MHz": 0.808}, "Mo2": {"Vzz_1e21_V_per_m2": -5.36, "asymmetry": 0.6, "isotope": "95Mo", "quadrupole_coupling_size_MHz": 2.85, "highest_NQR_line_MHz": 0.806}, "O1": {"Vzz_1e21_V_per_m2": 3.61, "asymmetry": 1.0, "isotope": "17O", "quadrupole_coupling_size_MHz": 2.23, "highest_NQR_line_MHz": 0.591}, "O2": {"Vzz_1e21_V_per_m2": -3.22, "asymmetry": 0.57, "isotope": "17O", "quadrupole_coupling_size_MHz": 2.0, "highest_NQR_line_MHz": 0.566}, "O3": {"Vzz_1e21_V_per_m2": 3.72, "asymmetry": 0.55, "isotope": "17O", "quadrupole_coupling_size_MHz": 2.3, "highest_NQR_line_MHz": 0.656}, "O4": {"Vzz_1e21_V_per_m2": 2.39, "asymmetry": 0.65, "isotope": "17O", "quadrupole_coupling_size_MHz": 1.48, "highest_NQR_line_MHz": 0.415}, "O5": {"Vzz_1e21_V_per_m2": 3.08, "asymmetry": 0.61, "isotope": "17O", "quadrupole_coupling_size_MHz": 1.91, "highest_NQR_line_MHz": 0.538}, "O6": {"Vzz_1e21_V_per_m2": 2.67, "asymmetry": 0.72, "isotope": "17O", "quadrupole_coupling_size_MHz": 1.66, "highest_NQR_line_MHz": 0.459}, "O7": {"Vzz_1e21_V_per_m2": 2.49, "asymmetry": 0.66, "isotope": "17O", "quadrupole_coupling_size_MHz": 1.54, "highest_NQR_line_MHz": 0.432}, "O8": {"Vzz_1e21_V_per_m2": 2.84, "asymmetry": 0.8, "isotope": "17O", "quadrupole_coupling_size_MHz": 1.76, "highest_NQR_line_MHz": 0.481}, "Br1": {"Vzz_1e21_V_per_m2": 8.76, "asymmetry": 0.23, "Vzz_axis": "at 36° to its shortest bond (to Ho)", "isotope": "79Br", "quadrupole_coupling_size_MHz": 65.4, "highest_NQR_line_MHz": 33.0}, "Br2": {"Vzz_1e21_V_per_m2": 13.0, "asymmetry": 0.15, "Vzz_axis": "at 20° to its shortest bond (to Ho)", "isotope": "79Br", "quadrupole_coupling_size_MHz": 97.2, "highest_NQR_line_MHz": 48.8}}}, "ground_state": {"method": "r²SCAN", "program": "our DFT code", "energy_above_hull_meV_per_atom": 0, "magnetic_order_without_4f_moments": "none"}, "notes_on_the_results": {"notes": ["In 10²¹ V/m², Vzz comes out as −14.2 (asymmetry 0.87) at Ho1 and −16.2 (asymmetry 0.53) at Ho2. That isn't given as a value, since the 4f electrons are frozen as a round shell, which leaves out their own gradient.", "By Löwdin's projections, Br1's p orbital along the axis of Vzz holds 1.75 electrons, and the two across it 1.85 each on average; Br2's p orbital along the axis of Vzz holds 1.74 electrons, and the two across it 1.88 each on average. These counts move charge from anions to cations, so they compare only between sites with like neighbours, and to about 0.03 electron. In our tests an imbalance of under 0.2 electron followed the gradient poorly.", "Where the asymmetry is near 1, Vzz's sign and axis say little.", "The remaining notes are on the crystal's structure and ground state.", "Learned potentials relaxed some other structures of this formula and put them higher, and DFT didn't calculate them, so one may still be lower."]}, "run_times": {"this_property": ["Our DFT code, r²SCAN single point with electric field gradients (28 atoms, 84 k-points): 21 s on 16 vCPUs (AMD EPYC).", "Our DFT code, r²SCAN single point (28 atoms, 84 k-points): 31 s on 16 vCPUs (AMD EPYC).", "Together these used 14 vCPU-minutes."]}}